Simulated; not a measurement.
{"formula": "Tl2MnCl4", "space_group": "P2_1/m", "property": "refractive index and optical absorption", "method": {"name": "r²SCAN+U+rVV10 by independent particles, moved to HSE06's gap, without excitons, local fields, phonons or spin–orbit coupling", "program": "dft", "known_error": "We have no test on magnets, and in our tests on 54 other crystals with direct gaps over 1.2 eV, it missed the refractive index measured below the gap by 3% on average."}, "notes": ["In a magnet one shift for all transitions is crude, and those within an ion's own shell, which colour many such crystals, are missing. If p, d or f levels of Tl form a band edge, spin–orbit coupling mixes them, which can brighten a weak or forbidden transition, though not one that parity forbids, and can shrink the spread between polarisations.", "Spin–orbit coupling, which is left out, narrows the band gap by an estimated 0.30 eV, and may move the onsets by as much.", "The onsets share the error of HSE06's gap. In our tests on 44 magnetic insulators of 3d metals, HSE06 missed the measured gap, mostly an edge of absorption, by 0.7 eV on average, and was usually too wide.", "Coordinates of k are in the reciprocal axes of the conventional cell.", "The remaining notes are on the crystal's structure and ground state.", "In our tests on five chlorides and bromides, the gap in r²SCAN with a U was up to 1.5 eV too narrow.", "With spin–orbit coupling a gap in r²SCAN+U+rVV10 is usually too narrow, so it needn't be nearer the real one than the gap without.", "r²SCAN+U+rVV10 can choose the wrong magnetic order, or give one to a crystal that really has none."], "structure": {"cell": {"a": 6.719, "b": 6.985, "c": 9.163, "beta": 110.58}, "sites": [["Tl", "2e", 0.1851, 0.25, 0.0301], ["Tl", "2e", 0.3015, 0.25, 0.5826], ["Mn", "2e", 0.7915, 0.25, 0.2181], ["Cl", "2e", 0.5578, 0.25, 0.3554], ["Cl", "2e", 0.6163, 0.25, 0.9444], ["Cl", "4f", -0.0292, 0.4904, 0.7132]], "relaxed_in": "r²SCAN+U+rVV10 (U = 1.7 eV on Mn)", "starting_structure": "a calculated one from the Alexandria database"}, "values": {"refractive_index_at_long_wavelengths": 1.94, "electronic_permittivity": 3.77, "refractive_index_at_589_nm": 2.0, "refractive_index_at_589_nm_by_polarisation": {"along b": 1.96, "nearly perpendicular to the bc plane": 1.99, "at 4° from c": 2.04}, "birefringence_at_long_wavelengths": 0.073, "birefringence_at_589_nm": 0.082, "abbe_number": 24, "onset_of_direct_absorption_at_1_per_μm_eV": 4.54, "onset_above_band_gap_eV": 0.2, "onset_of_direct_absorption_at_10_per_μm_eV": 4.89, "direct_absorption_at_589_nm_per_μm": 0, "efficiency_of_an_ideal_solar_cell_0.5_μm_thick_by_direct_absorption_percent": 0.0}, "ground_state": {"method": "r²SCAN+U+rVV10", "program": "dft", "energy_above_hull_meV_per_atom": 57, "magnetic_order": "antiferromagnetic"}, "notes_on_the_results": {"notes": ["Every transition is moved up by 0.62 eV, which makes the least direct gap 4.46 eV, as in HSE06. The band gap in HSE06 is 4.34 eV, and without phonons nothing is absorbed between the two.", "The transition across r²SCAN+U+rVV10's least direct gap, at a point near k = (0.5, 0.28, 0), is weak: its Kane energy 2|p|²/m is 0.37 eV, as a mean over polarisations. The first transition at that point whose mean Kane energy is 1 eV or more lies 0.41 eV higher.", "Some polarisation reaches 1 per μm at 4.49 eV, and at 4.62 eV all of them do, a spread of 0.13 eV. The first polarisation lies along b and the last at 28° from c, 90° apart.", "Up to 11 eV, the mean ε₂, smoothed by 0.1 eV, has a peak of 6.9 at 6.7 eV."]}, "run_times": {"this_property": ["HSE06 single point with band energies (14 atoms, 18 k-points, bands at 9 k-points, spin-polarised): 28 s on 16 vCPUs (AMD EPYC).", "r²SCAN+U+rVV10 single point with independent-particle optics (14 atoms, 96 k-points, 48-point k-mesh for the optics, 151 bands, k·p interpolation between the k-points, spin-polarised): 48 s on 16 vCPUs (AMD EPYC).", "r²SCAN+U+rVV10 single point with independent-particle optics (14 atoms, 96 k-points, 1 k-point for the optics, 45 empty bands, spin-polarised): 2.5 min on 16 vCPUs (Intel Xeon).", "Together these used 59 vCPU-minutes."]}}